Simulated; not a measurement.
{"formula": "LaP2", "space_group": "Cc", "property": "spin–orbit splittings at the band edges", "method": {"name": "r²SCAN with spin–orbit coupling", "program": "dft", "known_error": "In our tests on 11 semiconductors with no atom heavier than tellurium, r²SCAN's split-off energies were typically 5% under the measured ones (in Carrier and Wei, arXiv:cond-mat/0403409), while its gaps are usually too narrow, and its spin splittings have had only one test against measurement (Sakano et al., arXiv:1205.3005)."}, "notes": ["The bands, and so the gap, were made self-consistent with spin–orbit coupling, with no atom moved.", "Coordinates of k are in the reciprocal axes of the conventional cell."], "values": {"r²SCAN_gap_without_the_coupling_eV": 0.73, "r²SCAN_gap_with_the_coupling_eV": 0.73, "valence_top_at": "near k = (0, 0.02, 0)", "conduction_bottom_at": "near k = (0, 0.98, 0)", "valence_spin_splitting_meV": 2, "valence_spin_splitting_coefficient_α_eV_Å": 0.09, "conduction_spin_splitting_meV": 1, "conduction_spin_splitting_coefficient_α_eV_Å": "under 0.05"}, "structure": {"cell": {"a": 12.598, "b": 14.035, "c": 8.88, "beta": 134.65}, "sites": [["La", "4a", 0, 0.0376, 0], ["La", "4a", 0.1034, 0.4572, 0.9107], ["La", "4a", 0.1765, 0.2279, 0.7529], ["La", "4a", 0.3802, 0.1919, 0.5569], ["P", "4a", 0.0638, 0.1332, 0.3556], ["P", "4a", 0.2045, 0.3794, 0.3185], ["P", "4a", 0.2941, 0.129, 0.146], ["P", "4a", 0.3135, 0.0347, 0.9538], ["P", "4a", 0.3213, 0.3722, 0.6551], ["P", "4a", 0.3954, 0.3691, 0.1049], ["P", "4a", 0.4619, 0.2444, 0.3068], ["P", "4a", 0.4651, 0.1152, 0.9607]], "relaxed_in": "r²SCAN", "starting_structure": "a measured one from the Crystallography Open Database"}, "ground_state": {"method": "r²SCAN", "program": "dft", "energy_above_hull_meV_per_atom": 0, "magnetic_order": "none"}, "notes_on_the_results": {"notes": ["Without the coupling, neither edge is a threefold level that lies clear of the other bands, so no split-off energy is given.", "Spins at the valence edge: the band's two branches lie 1.6 meV apart. The edge lies 0.009 Å⁻¹ from Γ, where time reversal makes them meet, and under 1 meV higher than the band there. Near Γ they part by 2αk, with a linear coefficient α of 0.09 eV Å along [0 1 0] and next to nothing across it. The spins turn the opposite way to k as k goes round the point, in Dresselhaus's pattern. Their component along any one axis makes up at most 82% of their squared length, with each direction of k weighted by its splitting squared.", "Spins at the conduction edge: the band's two branches lie within 1 meV of each other. Near the zone-boundary point k = (0, 1, 0) they have no splitting that is linear in k, or one with a coefficient under 0.05 eV Å.", "The remaining notes are on the crystal's structure and ground state.", "At its size, the gap in r²SCAN is typically 20 to 40% too narrow, by our tests, and can be under half the real one."]}, "run_times": {"this_property": ["r²SCAN+SOC single point with band energies (24 atoms, 3×3×3 k-mesh, with a search for the band edges): 11 min on 16 vCPUs (AMD EPYC)."]}}